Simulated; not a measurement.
{"material": "amorphous Al₅₃Hf₄₇ oxide", "family": "amorphous high-κ oxides", "design": {"base": "Al", "second": "Hf", "second_percent": 47, "third": null, "third_percent": 0, "fourth": null, "fourth_percent": 0, "nitrogen": 0}, "nominal_atomic_percent": {"Al": 19.38, "Hf": 17.18, "O": 63.44}, "method": "One cell of this glass, which learned potentials quenched from the melt and DFT then relaxed. One cell's values scatter about the glass's. Springs kept the hot anions from pairing. So fast a quench leaves more disorder than a real glass has, and the composition may really crystallise or unmix. VASP then calculated the cells in r²SCAN+rVV10 at one k-point, without spin. A cell counts as relaxed if no force is over 0.15 eV/Å. A learned potential proposes how the ions follow a strain or a field, and directions in which it slides are pinned. That can leave one cell's modulus a fifth too high. The moduli are Voigt's averages, an upper bound. Neighbours are counted within 1.32 times the cation's usual distance to its three nearest anions, and their means are over the cations. The mean bond length averages each kind of bond's median. The formation energy is from the elements' crystals and molecules, whose runs had their own cutoff and k-meshes, with no correction. The electrons' responses are plain r²SCAN's. The spectrum is of independent electrons on a finer mesh, with the empty bands raised by HSE06's shift. Tauc's line is fitted where α is 30,000 to 200,000 per cm, and no gap is given where it ends well below the cells' lowest transitions. The index is at 633 nm, from ε∞ in a finite field, with that spectrum's dispersion.", "check_against_measurements": {"summary": "Against measurements on dense films and bulk glasses of oxides and oxynitrides, this method's mean error, and its root-mean-square error in a change, were: density 1% low and 5% (45 cases); Young's modulus 18% low and 21% (29 cases); index 1% high and 3% (34 cases); dielectric constant κ 3% low and 37% (76 cases); Tauc gap 13% low and 23% (31 cases, and 1 with no value). Over amorphous materials of all sorts, they were 1% high and 2% for 50 bond lengths, and 1% high and 13% for 53 coordination numbers. No formation energy or thermal conductivity was compared.", "properties": {"density": {"bar": "met", "least_change_taken_as_resolved": "12%"}, "Young's modulus": {"bar": "missed, with an error in a change of 21% (23% among films), against a bar of 11% and 64% for predicting no change", "least_change_taken_as_resolved": "26%"}, "refractive index": {"bar": "missed, with an error in a change of 4.1% among films, against a bar of 3.5% and 19% for predicting no change", "least_change_taken_as_resolved": "7%"}, "dielectric constant κ": {"bar": "missed, with an error in a change of 37% (45% among films), against a bar of 15% and 90% for predicting no change", "least_change_taken_as_resolved": "57%"}, "Tauc gap": {"bar": "missed, with an error in a change of 23%, against a bar of 9% and 39% for predicting no change", "least_change_taken_as_resolved": "26%"}, "mean bond length": {"bar": "missed, with an error in a change of 2.7% among films, against a bar of 2% and 22% for predicting no change", "least_change_taken_as_resolved": "4%"}, "mean coordination number": {"bar": "missed, with an error in a change of 13% (15% among films), against a bar of 10% and 69% for predicting no change", "least_change_taken_as_resolved": "17%"}}}, "atoms_in_the_cell": {"Al": 18, "Hf": 17, "O": 61}, "density_g_per_cm3": 6.914, "youngs_modulus_gpa": 150.852, "mean_coordination": 5.543, "mean_bond_length_angstrom": 1.982, "formation_energy_ev_per_atom": -3.487, "bulk_modulus_gpa": 149.605, "shear_modulus_gpa": 56.629, "failures": [], "structure_from_the_learned_potential": {"cubic_cell_side_angstrom": 10.275, "positions_angstrom": {"Al": [[5.252, 9.373, 4.69], [1.011, 0.976, 4.267], [5.019, 2.333, 6.772], [0.849, 10.091, 9.576], [2.379, 3.559, 2.773], [4.816, 3.116, 9.855], [5.006, 8.568, 1.852], [1.136, 6.214, 2.29], [9.165, 1.79, 9.054], [3.796, 0.304, 0.036], [0.532, 3.952, 4.659], [6.482, 1.144, 3.045], [3.513, 0.624, 3.067], [4.088, 10.12, 7.408], [8.971, 6.269, 0.136], [8.367, 9.374, 4.415], [1.203, 1.671, 1.158], [7.164, 10.006, 7.616]], "Hf": [[1.58, 4.386, 9.737], [1.459, 2.401, 7.262], [2.858, 7.84, 4.882], [2.507, 7.664, 9.651], [6.316, 7.355, 9.418], [4.322, 5.623, 1.167], [0.037, 9.343, 6.711], [5.488, 4.296, 4.422], [0.433, 8.98, 2.488], [7.648, 9.866, 0.756], [0.273, 6.203, 7.26], [7.463, 6.924, 6.066], [7.415, 4.199, 7.939], [4.002, 5.219, 7.34], [7.882, 6.888, 2.707], [8.434, 2.109, 5.518], [7.468, 3.456, 1.343]], "O": [[5.814, 4.195, 0.625], [8.443, 10.175, 6.401], [2.385, 10.112, 4.181], [1.714, 7.594, 3.201], [0.394, 0.664, 8.032], [0.243, 1.515, 5.778], [8.356, 5.233, 1.589], [2.736, 3.732, 8.126], [1.105, 3.441, 1.265], [4.577, 6.281, 9.206], [5.698, 0.643, 7.165], [3.636, 6.221, 5.674], [1.266, 8.875, 0.643], [5.398, 3.464, 8.204], [3.946, 4.632, 2.945], [8.663, 5.324, 6.76], [9.178, 3.47, 4.339], [1.281, 4.947, 3.422], [4.186, 3.669, 5.861], [8.652, 9.013, 2.534], [6.753, 5.838, 4.218], [7.576, 5.749, 9.282], [8.144, 7.859, 0.212], [7.788, 0.793, 4.167], [3.806, 7.58, 0.95], [4.443, 8.246, 3.599], [3.84, 9.944, 1.652], [1.01, 8.62, 8.497], [6.645, 8.276, 7.692], [6.301, 3.002, 3.122], [9.927, 6.963, 1.77], [6.064, 5.619, 6.907], [2.219, 6.159, 8.255], [4.986, 0.787, 4.08], [7.519, 1.454, 1.571], [3.641, 9.331, 8.939], [2.16, 0.969, 10.078], [0.572, 0.76, 2.549], [7.927, 0.32, 9.082], [8.748, 7.38, 4.462], [9.934, 0.861, 0.213], [4.995, 1.458, 10.008], [1.719, 2.677, 4.234], [5.896, 9.075, 0.087], [4.097, 9.045, 6.044], [9.148, 7.739, 7.124], [8.525, 2.512, 7.482], [6.793, 8.698, 5.054], [1.214, 7.668, 6.08], [10.25, 5.764, 9.304], [10.196, 9.603, 4.57], [6.316, 9.694, 2.42], [8.1, 3.149, 9.764], [6.569, 3.004, 5.861], [0.849, 4.378, 6.344], [0.408, 2.972, 8.9], [2.942, 1.995, 2.161], [3.46, 4.021, 0.208], [2.065, 5.978, 0.806], [3.295, 1.389, 7.066], [6.03, 6.871, 1.692]]}}, "structure_relaxed_by_dft": {"cubic_cell_side_angstrom": 10.259, "positions_angstrom": {"Al": [[5.249, 9.353, 4.671], [1.01, 0.978, 4.262], [5.008, 2.322, 6.766], [0.852, 10.063, 9.557], [2.382, 3.561, 2.772], [4.807, 3.112, 9.848], [5.003, 8.559, 1.835], [1.13, 6.207, 2.281], [9.135, 1.801, 9.056], [3.803, 0.289, 0.025], [0.528, 3.949, 4.656], [6.475, 1.15, 3.04], [3.506, 0.629, 3.061], [4.086, 10.093, 7.389], [8.949, 6.272, 0.138], [8.362, 9.365, 4.42], [1.216, 1.663, 1.159], [7.156, 9.984, 7.598]], "Hf": [[1.571, 4.363, 9.725], [1.454, 2.392, 7.25], [2.87, 7.801, 4.866], [2.489, 7.635, 9.64], [6.293, 7.348, 9.424], [4.318, 5.613, 1.16], [0.043, 9.317, 6.697], [5.466, 4.313, 4.445], [0.438, 8.968, 2.496], [7.646, 9.865, 0.753], [0.273, 6.205, 7.262], [7.447, 6.909, 6.06], [7.405, 4.189, 7.936], [3.988, 5.195, 7.338], [7.869, 6.898, 2.713], [8.415, 2.114, 5.506], [7.46, 3.462, 1.373]], "O": [[5.809, 4.187, 0.632], [8.433, 10.158, 6.379], [2.382, 10.094, 4.174], [1.719, 7.576, 3.197], [0.432, 0.642, 7.999], [0.226, 1.545, 5.757], [8.331, 5.247, 1.591], [2.733, 3.704, 8.129], [1.086, 3.432, 1.265], [4.567, 6.245, 9.195], [5.692, 0.639, 7.144], [3.656, 6.18, 5.637], [1.282, 8.869, 0.649], [5.38, 3.466, 8.194], [3.937, 4.635, 2.95], [8.647, 5.316, 6.762], [9.153, 3.48, 4.316], [1.269, 4.937, 3.407], [4.167, 3.646, 5.86], [8.645, 9.009, 2.532], [6.736, 5.853, 4.209], [7.558, 5.75, 9.275], [8.133, 7.867, 0.202], [7.784, 0.796, 4.156], [3.803, 7.573, 0.938], [4.445, 8.225, 3.579], [3.84, 9.938, 1.649], [0.973, 8.566, 8.5], [6.631, 8.261, 7.683], [6.28, 3.009, 3.13], [9.913, 6.967, 1.763], [6.048, 5.596, 6.877], [2.214, 6.134, 8.232], [4.979, 0.782, 4.074], [7.517, 1.46, 1.574], [3.617, 9.307, 8.915], [2.163, 0.96, 10.062], [0.571, 0.764, 2.544], [7.912, 0.328, 9.06], [8.759, 7.379, 4.466], [9.915, 0.844, 0.205], [4.996, 1.45, 9.976], [1.719, 2.678, 4.231], [5.878, 9.083, 0.082], [4.096, 9.017, 6.027], [9.13, 7.729, 7.118], [8.513, 2.504, 7.476], [6.787, 8.677, 5.036], [1.235, 7.671, 6.078], [10.236, 5.755, 9.303], [10.191, 9.598, 4.564], [6.315, 9.679, 2.417], [8.079, 3.153, 9.764], [6.557, 3.01, 5.859], [0.853, 4.386, 6.338], [0.395, 2.955, 8.887], [2.938, 1.999, 2.155], [3.447, 4.002, 0.225], [2.061, 5.965, 0.804], [3.288, 1.373, 7.047], [6.028, 6.871, 1.656]]}}, "run_times": ["melt and quench on the learned potential PET-MAD-S 1.6 (with VASP's single points, to correct its pressure), 4 runs (101 to 104 atoms): 5,736 to 6,115 s each on 4 vCPUs (AMD EPYC, Intel Xeon).", "r²SCAN+rVV10 relaxation in VASP, 6 runs (96 to 104 atoms): 186 to 464 s each on 16 vCPUs (AMD EPYC, Intel Xeon).", "r²SCAN response to a field in VASP, 4 runs (101 to 104 atoms): 757 to 1,587 s each on 16 vCPUs (AMD EPYC, Intel Xeon).", "r²SCAN+rVV10 force constants in VASP, 4 runs (101 to 104 atoms): 486 to 679 s each on 16 vCPUs (AMD EPYC, Intel Xeon).", "r²SCAN+rVV10 elastic constants in VASP, 6 runs (96 to 104 atoms): 682 to 1,216 s each on 16 vCPUs (AMD EPYC, Intel Xeon).", "HSE06 levels in VASP, 4 runs (101 to 104 atoms): 131 to 141 s each on 16 vCPUs (AMD EPYC).", "r²SCAN optical spectrum in VASP, 4 runs (101 to 104 atoms): 570 to 991 s each on 16 vCPUs (AMD EPYC).", "melt and quench on the learned potential PET-MAD-S 1.6, 2 runs (96 to 104 atoms): 3,591 to 3,910 s each on 4 vCPUs (Intel Xeon)."]}